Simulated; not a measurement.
{"material": "amorphous SiO₂/largely crystalline HfO₂ with an oxide layer of 50% Sn and 50% Ti, at 10.9×10¹⁴ cations/cm²", "family": "thinner and thicker dipole layers between amorphous silica and largely crystalline hafnia", "design": {"dopant": "Ti", "codopant": "Sn", "share": 50, "cations": 12}, "added_cations_1e14_per_cm2": {"Sn": 5.44, "Ti": 5.44}, "method": "Learned potentials made this structure. NEP89 quenched the two films, and PET-MAD relaxed them, and then, with every mass set to 25 u, melted the middle of the stack at 5000 K, held it at 3200 K for 4.5 ps, cooled it to 1400 K in 9 ps and then to 100 K, and relaxed it. r²SCAN at 500 eV (PAW, Γ point, dipole correction) then relaxed it for up to 12 steps, towards 0.12 eV/Å. Atoms tagged 0 stayed where the potentials put them, and those tagged 2 moved as one body. The undoped stacks' and crystalline oxides' values were calculated beforehand in the DFT code, with the same PAW files. A threshold shift is the vacuum step of a blank, which is the same stack with a layer of HfO₂, less this stack's. The blank's layer has as many cations as this one. What HSE06 adds to the blank is taken from a blank with eight. No cell was tested for whether bonds still join the silica to the hafnia.", "check_against_measurements": "At this dose the method failed its check. With La, Al and Y, mean shifts from the blank were 0.37 V off, where predicting no shift gives 0.29, though the three came out in the measured order. From the stack with no layer, which wasn't the check's zero, they were 0.20 V off. The measured values were interpolated or scaled from other doses, and the other elements and quantities are unchecked at this one. No measured shift was compared for Sn. Measured with Ti alone, in other stacks: about +0.25 V for 1 nm of its oxide (Maeng et al., Applied Physics Letters 96, 082905, 2010).", "limits": "There is no silicon channel, gate metal or fixed charge, and the layer was put at the interface by hand. The potentials have no explicit long-range electrostatics. PET-MAD's energies favour large dipoles more than r²SCAN's do, so it probably exaggerates differences between layers. The slab's free faces can set its gap. The melt's height is fixed by an assumed volume for each oxide, which the added thickness mostly repeats.", "note": "This is one small glass. Its step scatters from glass to glass by 0.6 to 1.2 V, depending on the layer, so only the mean of many is a prediction. A state's shares are as the DFT code divides it among the atoms, and another division would give other shares.", "zero_of_the_shifts": "The blank only adds HfO₂ to HfO₂, which should shift nothing, yet its vacuum step lies 0.41 ± 0.05 V from that of the stack with no layer, for an unknown cause. So the zero of these shifts is unsure by about that much, and those from the blank were mostly more negative than the measured ones. This layer's mean shift is negative from the blank and positive from the stack with no layer, so the calculation doesn't show which way it moves a threshold.", "threshold_shift_of_all_cells_V": {"mean": -0.137, "standard_error": 0.065, "cells": 120, "mean_from_the_stack_with_no_layer": 0.294}, "r2SCAN": {"vacuum_step_hafnia_less_silica_eV": -1.124, "slab_gap_eV": 2.927, "highest_filled_state_shares": {"O": 0.95, "Si": 0.0, "Hf": 0.05, "Sn": 0.0, "Ti": 0.0}, "lowest_empty_state_shares": {"O": 0.45, "Si": 0.02, "Hf": 0.01, "Sn": 0.26, "Ti": 0.26}, "threshold_shift_V": 1.03, "largest_force_left_eV_per_angstrom": 0.759, "dopants": {"Sn": {"effective_coordination_number": 4.79, "oxygen_bond_angstrom": 2.02, "share_of_its_oxygens_on_Si": 0.24, "share_of_its_oxygens_on_Hf": 0.32}, "Ti": {"effective_coordination_number": 4.29, "oxygen_bond_angstrom": 1.871, "share_of_its_oxygens_on_Si": 0.14, "share_of_its_oxygens_on_Hf": 0.29}}, "Si_O_Si_bridges": 44, "oxygens_on_one_Si": 8, "O_O_bonds": 0}, "HSE06_on_that_structure": {"vacuum_step_hafnia_less_silica_eV": -1.171, "slab_gap_eV": 4.031}, "structure_from_the_learned_potentials": {"cell_angstrom": [10.5, 10.5, 30.0], "elements": "O O O O Si O O Si O O O Si O O Si O O Si O O O O O O O O O O Si O Si O Si O O Si O Si O O O O Si O Si O O Si O O Si Si Si O O Si O O O O O Si Si O Si Si O Si Si Si O O O O O O O O O O O Hf Hf O Hf Hf O O O O O O O O O O O O O Hf O Hf O Hf O O O Hf O O O O Hf O O O O O Hf O Hf O Hf Hf Hf Hf Hf Hf Hf Hf O O O Hf Hf O O Hf O O O Hf O Hf O Sn O Ti Ti O Ti O O O O Ti O O O Sn O O O Sn Ti O Ti O Sn O O O Sn O O Sn O O O O", "tags": "101111010100111100110011010010011000100010010101010101110000000101001001112111112221212111222121222222121211122211112212112111112122122222221112111111111111111111111111111111111111", "positions_angstrom": [[1.008, 2.132, 9.398], [8.316, 8.392, 5.224], [8.774, 3.018, 17.453], [1.167, 7.104, 13.809], [2.045, 2.739, 12.042], [9.676, 7.282, 12.373], [6.318, 6.711, 5.045], [4.479, 3.662, 10.109], [1.421, 1.264, 5.299], [6.587, 0.969, 9.876], [6.534, 1.057, 5.724], [5.37, 5.598, 5.737], [3.199, 3.312, 11.048], [4.238, 5.067, 9.365], [7.079, 8.741, 10.947], [0.486, 3.059, 11.634], [9.181, 1.003, 5.365], [1.27, 0.757, 8.596], [7.482, 10.065, 11.829], [9.243, 1.194, 10.538], [0.269, 9.429, 5.5], [5.67, 9.144, 5.532], [5.531, 8.705, 10.526], [3.352, 7.387, 9.035], [2.613, 5.385, 7.34], [8.117, 4.893, 12.056], [7.86, 4.992, 7.901], [8.038, 2.604, 7.082], [6.908, 3.783, 12.136], [3.978, 0.631, 5.5], [2.709, 4.539, 5.956], [9.192, 6.097, 9.973], [2.609, 10.427, 10.952], [3.137, 3.019, 6.253], [5.168, 0.045, 7.797], [8.206, 8.943, 8.124], [1.494, 10.166, 9.762], [0.126, 0.5, 5.882], [1.202, 4.577, 5.363], [2.591, 0.856, 7.669], [3.868, 6.343, 12.374], [9.595, 8.329, 7.545], [6.825, 8.054, 5.806], [6.049, 3.903, 13.494], [2.78, 1.459, 6.168], [3.973, 0.398, 10.214], [8.992, 4.563, 5.562], [8.647, 6.349, 11.512], [10.44, 6.802, 5.571], [4.718, 2.506, 8.983], [10.389, 5.257, 6.044], [10.432, 8.112, 13.598], [3.793, 6.082, 8.18], [7.309, 7.277, 11.577], [9.325, 3.579, 9.575], [7.703, 1.004, 11.071], [3.939, 5.173, 5.068], [8.042, 10.459, 7.558], [7.034, 8.044, 7.435], [0.086, 0.824, 7.495], [4.993, 6.322, 7.137], [9.786, 8.22, 5.93], [7.77, 4.099, 6.552], [8.109, 8.884, 9.697], [9.235, 4.966, 8.771], [5.109, 0.929, 9.185], [6.305, 4.276, 5.893], [5.329, 0.082, 6.174], [10.222, 2.485, 10.319], [7.97, 1.132, 6.447], [10.423, 5.112, 7.679], [0.484, 9.66, 13.451], [4.661, 1.694, 19.097], [9.895, 3.496, 21.23], [5.746, 6.934, 24.901], [9.874, 6.854, 21.238], [4.624, 3.338, 21.184], [7.171, 3.312, 20.964], [1.94, 6.912, 20.998], [7.44, 8.574, 19.268], [8.508, 1.683, 23.138], [1.788, 8.68, 24.527], [4.375, 10.431, 23.428], [5.981, 0.347, 16.645], [9.622, 3.433, 23.428], [6.04, 5.099, 20.802], [5.786, 5.178, 22.945], [10.025, 5.102, 19.177], [0.626, 4.126, 16.307], [7.154, 6.868, 21.094], [8.188, 6.929, 24.953], [2.936, 10.431, 24.952], [3.259, 5.181, 23.14], [4.594, 8.716, 19.644], [0.495, 6.933, 24.899], [2.053, 5.32, 18.944], [5.746, 3.43, 24.903], [0.538, 8.679, 22.942], [2.936, 3.43, 24.955], [1.788, 5.18, 24.527], [8.187, 10.43, 24.951], [7.04, 8.68, 24.528], [2.133, 8.62, 19.062], [1.788, 1.678, 24.527], [9.923, 8.674, 19.385], [0.536, 5.181, 22.941], [9.89, 10.38, 21.305], [0.777, 8.649, 20.819], [4.595, 5.142, 19.359], [3.259, 1.682, 23.139], [8.51, 8.68, 23.138], [8.508, 5.182, 23.137], [8.586, 6.906, 19.598], [1.939, 3.535, 20.905], [2.823, 9.027, 11.706], [4.62, 0.109, 21.293], [8.187, 3.432, 24.955], [5.786, 1.673, 22.945], [3.508, 6.913, 19.626], [0.536, 1.672, 22.943], [3.324, 3.419, 19.372], [7.495, 5.15, 19.283], [7.039, 1.679, 24.529], [6.119, 8.644, 20.874], [3.363, 10.438, 19.657], [0.797, 5.18, 20.833], [0.785, 1.665, 20.832], [8.623, 3.35, 19.504], [4.373, 3.432, 23.431], [5.979, 1.66, 20.738], [2.936, 6.93, 24.953], [5.787, 8.678, 22.945], [1.89, 10.334, 21.059], [9.625, 10.432, 23.426], [7.039, 5.18, 24.529], [3.259, 8.681, 23.138], [0.496, 3.433, 24.897], [4.374, 6.933, 23.428], [5.746, 10.432, 24.901], [0.495, 10.431, 24.899], [7.166, 10.44, 20.993], [8.667, 10.346, 19.576], [9.405, 8.213, 14.898], [9.624, 6.931, 23.426], [2.196, 3.33, 13.513], [2.949, 6.525, 14.126], [4.665, 6.833, 21.311], [7.467, 1.277, 16.983], [8.687, 8.456, 16.529], [1.516, 7.055, 16.486], [9.472, 3.029, 15.781], [8.567, 4.458, 15.118], [3.497, 10.301, 17.57], [3.046, 1.437, 15.179], [6.94, 8.17, 16.33], [2.198, 3.317, 15.397], [0.481, 1.944, 15.057], [5.704, 5.783, 15.745], [7.505, 2.271, 12.053], [0.548, 5.715, 17.498], [3.152, 3.076, 17.226], [8.623, 10.216, 17.366], [8.211, 1.749, 15.366], [4.348, 1.49, 16.82], [5.3, 7.385, 16.254], [5.983, 2.839, 16.632], [1.376, 0.417, 14.608], [2.18, 1.641, 19.365], [2.538, 8.646, 16.989], [3.875, 8.017, 15.147], [1.298, 9.871, 16.0], [4.092, 7.332, 17.624], [6.644, 4.113, 15.319], [5.844, 3.918, 10.929], [2.184, 1.072, 12.068], [3.943, 7.631, 10.905], [3.046, 4.93, 15.244], [9.867, 1.606, 19.447], [7.363, 1.568, 19.027], [9.284, 6.942, 17.48]]}, "structure_after_r2SCAN": {"cell_angstrom": [10.5, 10.5, 30.0], "elements": "O O O O Si O O Si O O O Si O O Si O O Si O O O O O O O O O O Si O Si O Si O O Si O Si O O O O Si O Si O O Si O O Si Si Si O O Si O O O O O Si Si O Si Si O Si Si Si O O O O O O O O O O O Hf Hf O Hf Hf O O O O O O O O O O O O O Hf O Hf O Hf O O O Hf O O O O Hf O O O O O Hf O Hf O Hf Hf Hf Hf Hf Hf Hf Hf O O O Hf Hf O O Hf O O O Hf O Hf O Sn O Ti Ti O Ti O O O O Ti O O O Sn O O O Sn Ti O Ti O Sn O O O Sn O O Sn O O O O", "tags": "101111010100111100110011010010011000100010010101010101110000000101001001112111112221212111222121222222121211122211112212112111112122122222221112111111111111111111111111111111111111", "positions_angstrom": [[0.987, 2.109, 9.407], [8.316, 8.392, 5.224], [9.257, 2.124, 16.977], [1.805, 6.816, 13.35], [2.124, 2.671, 11.945], [10.025, 6.76, 12.264], [6.318, 6.711, 5.045], [4.501, 3.616, 9.997], [1.421, 1.264, 5.299], [6.653, 0.969, 9.857], [6.534, 1.057, 5.724], [5.37, 5.598, 5.737], [3.182, 3.186, 10.835], [4.311, 5.031, 9.292], [7.165, 8.677, 11.004], [0.547, 2.995, 11.656], [9.181, 1.003, 5.365], [1.27, 0.757, 8.596], [7.48, 10.041, 11.849], [9.25, 1.202, 10.598], [0.269, 9.429, 5.5], [5.67, 9.144, 5.532], [5.625, 8.489, 10.626], [3.364, 7.347, 9.099], [2.613, 5.385, 7.34], [8.141, 4.79, 11.872], [7.86, 4.992, 7.901], [8.038, 2.604, 7.082], [6.916, 3.74, 12.064], [3.978, 0.631, 5.5], [2.709, 4.539, 5.956], [9.187, 6.141, 9.88], [2.744, 10.358, 10.874], [3.137, 3.019, 6.253], [5.168, 0.045, 7.797], [8.206, 8.943, 8.124], [1.577, 10.143, 9.741], [0.126, 0.5, 5.882], [1.202, 4.577, 5.363], [2.591, 0.856, 7.669], [4.121, 5.858, 12.072], [9.595, 8.329, 7.545], [6.825, 8.054, 5.806], [6.203, 4.04, 13.495], [2.78, 1.459, 6.168], [4.09, 0.385, 10.191], [8.992, 4.563, 5.562], [8.764, 6.233, 11.454], [10.44, 6.802, 5.571], [4.796, 2.487, 8.862], [10.389, 5.257, 6.044], [10.896, 7.594, 13.358], [3.793, 6.082, 8.18], [7.61, 7.314, 11.71], [9.361, 3.599, 9.612], [7.708, 0.967, 11.1], [3.939, 5.173, 5.068], [8.042, 10.459, 7.558], [7.034, 8.044, 7.435], [0.086, 0.824, 7.495], [4.993, 6.322, 7.137], [9.786, 8.22, 5.93], [7.77, 4.099, 6.552], [8.116, 8.887, 9.7], [9.235, 4.966, 8.771], [5.192, 0.938, 9.151], [6.305, 4.276, 5.893], [5.329, 0.082, 6.174], [10.226, 2.477, 10.349], [7.97, 1.132, 6.447], [10.423, 5.112, 7.679], [0.653, 9.204, 13.051], [5.251, 0.728, 18.641], [10.487, 2.5, 20.764], [6.339, 5.937, 24.429], [10.457, 5.872, 20.774], [5.216, 2.342, 20.728], [7.754, 2.324, 20.524], [2.524, 5.976, 20.548], [7.992, 7.564, 18.739], [9.102, 0.686, 22.666], [2.382, 7.682, 24.055], [4.968, 9.434, 22.956], [6.596, -0.562, 16.17], [10.216, 2.436, 22.956], [6.605, 4.12, 20.344], [6.38, 4.18, 22.473], [10.571, 4.134, 18.75], [1.174, 3.24, 16.006], [7.732, 5.893, 20.646], [8.781, 5.932, 24.481], [3.53, 9.433, 24.48], [3.853, 4.184, 22.667], [5.145, 7.746, 19.197], [1.089, 5.935, 24.427], [2.57, 4.469, 18.48], [6.339, 2.433, 24.43], [1.132, 7.682, 22.47], [3.53, 2.433, 24.483], [2.381, 4.183, 24.055], [8.781, 9.433, 24.479], [7.634, 7.682, 24.056], [2.67, 7.7, 18.521], [2.382, 0.681, 24.055], [10.477, 7.685, 18.904], [1.13, 4.184, 22.469], [10.489, 9.403, 20.827], [1.358, 7.688, 20.339], [5.127, 4.169, 18.92], [3.853, 0.685, 22.666], [9.104, 7.683, 22.666], [9.101, 4.184, 22.665], [9.135, 5.901, 19.163], [2.521, 2.586, 20.436], [3.035, 9.021, 11.725], [5.203, -0.87, 20.815], [8.78, 2.435, 24.483], [6.38, 0.675, 22.473], [4.064, 5.951, 19.163], [1.129, 0.674, 22.471], [3.941, 2.42, 18.979], [8.044, 4.154, 18.85], [7.632, 0.682, 24.057], [6.686, 7.653, 20.397], [3.943, 9.469, 19.171], [1.373, 4.228, 20.375], [1.362, 0.692, 20.362], [9.192, 2.374, 19.067], [4.967, 2.434, 22.959], [6.574, 0.665, 20.282], [3.53, 5.933, 24.48], [6.381, 7.681, 22.473], [2.485, 9.347, 20.585], [10.218, 9.434, 22.954], [7.633, 4.183, 24.057], [3.853, 7.683, 22.666], [1.09, 2.435, 24.425], [4.968, 5.935, 22.956], [6.34, 9.434, 24.429], [1.089, 9.434, 24.427], [7.754, 9.433, 20.53], [9.246, 9.38, 19.136], [10.044, 7.545, 14.748], [10.218, 5.934, 22.954], [2.473, 3.386, 13.341], [3.218, 5.491, 13.84], [5.255, 5.855, 20.834], [8.083, 0.361, 16.533], [9.134, 7.56, 16.272], [2.023, 6.154, 15.954], [10.05, 2.106, 15.32], [9.066, 3.418, 14.543], [4.098, 9.392, 17.066], [3.738, 0.886, 14.64], [7.444, 7.385, 15.782], [2.834, 2.55, 15.209], [1.201, 1.258, 14.589], [6.576, 4.86, 16.156], [7.446, 2.193, 12.128], [1.072, 4.868, 17.102], [3.749, 2.139, 16.877], [9.194, 9.302, 16.996], [9.008, 0.667, 14.967], [4.955, 0.57, 16.307], [5.875, 6.432, 15.907], [6.594, 1.856, 16.102], [1.975, -0.263, 13.931], [2.757, 0.668, 18.916], [3.135, 7.743, 16.428], [4.46, 6.926, 14.751], [2.205, 9.063, 15.219], [4.586, 6.45, 17.203], [7.186, 3.388, 15.092], [5.828, 3.774, 10.892], [2.286, 0.981, 12.028], [4.004, 7.452, 10.973], [3.763, 4.114, 15.171], [10.449, 0.63, 18.966], [7.947, 0.602, 18.586], [9.782, 5.932, 17.05]]}, "run_times": ["melt and quench of 2 cells with the learned potential PET-MAD, 64 runs (180 atoms): 2,502 to 6,397 s each on 4 vCPUs (AMD EPYC, Intel Xeon).", "r²SCAN relaxation, 127 runs (180 atoms): 124 to 801 s each on 16 vCPUs (AMD EPYC, Intel Xeon).", "HSE06 single point, 4 runs (180 atoms): 538 to 1,555 s each on 16 vCPUs (AMD EPYC, Intel Xeon)."]}